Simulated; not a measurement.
{"formula": "Fr2ZnF6", "space_group": "Fm-3m", "property": "orbital make-up of the electronic states", "method": {"name": "r²SCAN, with Löwdin's projections of the states", "program": "our DFT code", "known_error": "In our tests on 61 crystals, our DFT code and VASP agreed within 0.05 eV on a centre and 1 point on a share nine times in ten, but another choice of orbitals often changes a share by 10 to 60% of itself, and typically moves a centre by 0.1 eV, or by 0.3 for an early metal's d and 0.7 for a metal's p."}, "notes": ["Our DFT code projects the states on free atoms' orbitals, made orthogonal by Löwdin's method, and our own script averages over energy, so counts and shares are approximate.", "A shell's centre is the mean energy of the middle 80% of its filled states, over all its element's atoms, and its marks are the means around their 10% and 90% points. Its count includes its share of the bonds, so a formally empty shell has one too.", "What a shell has below the lowest energy that is counted, as in the 2s bands of N, O and F, is left out, so its count can be short.", "In our tests against measurement (in arXiv:1505.05245 and arXiv:2007.11150), r²SCAN put the d states of Zn and Cd 1.6 to 3.2 eV too high.", "Energies are from the valence-band top, and states are counted down to −12 eV, or −17 for Zn 3d. A shell may have gaps between its marks, so its centre is a mean and needn't be a level. Weight in a distant band can pull a mark far out, and the centre too.", "The shares of the highest filled and the lowest empty state are means over any states that are degenerate with them. Those within 0.3 eV can differ, since a flatter band nearby can outweigh that state.", "The rest of the states lies in shells that aren't named, such as most elements' outer s, or in no orbital, as between the atoms. Most metals' empty p shells aren't projected on, so their neighbours' counts and shares take in part of that weight.", "The values leave out spin–orbit coupling.", "The remaining notes are on the crystal's structure and ground state.", "Nearly all the compounds of Fr from which the hull is built are copies of like elements' compounds, so a missing competing phase is likelier than usual.", "With spin–orbit coupling a gap in r²SCAN is usually too narrow, so it needn't be nearer the real one than the gap without.", "r²SCAN can choose the wrong magnetic order, or give one to a crystal that really has none."], "caution": "The crystal's structure or ground state is in some doubt; see the notes after the results.", "structure": {"cell": {"a": 9.167}, "sites": [["Fr", "8c", 0.25, 0.25, 0.25], ["Zn", "4a", 0, 0, 0], ["F", "24e", 0.2047, 0, 0]], "relaxed_in": "r²SCAN", "starting_structure": "a guess, made by putting other elements into another crystal's structure, with its cell estimated from like compounds, by learned potentials and a fit to DFT's volumes"}, "values": {"filled_shells": {"Zn 3d": {"electrons_per_atom": 9.5, "centre_eV": -5.3, "lower_mark_eV": -6.2, "upper_mark_eV": -3.2}, "F 2p": {"electrons_per_atom": 5.6, "centre_eV": -1.05, "lower_mark_eV": -3.4, "upper_mark_eV": -0.1}}, "shares_within_0.3_eV_of_the_valence_band_top_percent": {"F 2p": 93, "the rest": 7}, "shares_within_0.3_eV_of_the_conduction_band_bottom_percent": {"F 2p": 79, "Zn 3d": 19, "the rest": 1}, "shares_of_the_highest_filled_state_percent": {"F 2p": 93, "the rest": 7}, "shares_of_the_lowest_empty_state_percent": {"F 2p": 79, "Zn 3d": 20, "the rest": 2}}, "ground_state": {"method": "r²SCAN", "program": "our DFT code", "energy_above_hull_meV_per_atom": 0, "magnetic_order": "antiferromagnetic", "kind_of_order_is_decided_in_this_method": false}, "notes_on_the_results": {"notes": ["The remaining notes are on the crystal's structure and ground state.", "The magnetic order is undecided, since the lowest states are too close to rank with confidence.", "The gap depends on the order: in r²SCAN and on the same k-points, another state, with a net moment of 2.0 μB per formula unit, has a gap that is 0.09 eV narrower.", "At its size, the gap in r²SCAN is typically 20 to 40% too narrow, by our tests, and can be under half the real one."]}, "run_times": {"this_property": ["Our DFT code, r²SCAN single point with density of states (18 atoms, 48 k-points, 486-point k-mesh for the density of states, spin-polarised): 62 s on 16 vCPUs (Intel Xeon)."]}}